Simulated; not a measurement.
{"formula": "SrCaMgSbAs", "space_group": "Cmc2_1", "property": "point defect", "of": {"defect": "Mg vacancy"}, "method": {"name": "DD-RSH-CAM supercell at one k-point, with the atoms held where r²SCAN+rVV10 left them after a search in PBEsol, and corrected for its size", "program": "Our DFT code for the hybrid's energies, with VASP 6.6.1 for the search and the defect's orbitals, our DFT code for the band gap and the permittivities, and pydefect 0.10.1 for the correction", "known_error": "This sort of defect wasn't checked systematically, but donors' levels deeper than 0.1 eV were 0.4 eV from measured ones on average, and anion vacancies' 0.2 eV. Those checks against measurement, and any on this hybrid's levels in the notes, took its energies from VASP, and weren't repeated with our DFT code's, which are used here."}, "notes": ["Charges from +4 to −2 were calculated, in a supercell of 50 atoms whose images lie 11.7 Å apart. There, at one mean-value k-point, away from Γ, VASP relaxed 23 defect structures with PBEsol, and then, with r²SCAN+rVV10, the best at each charge that the defect held. A relaxation stops, often at its first step in the second functional, once it is predicted to gain under 4 meV more in the first or 8 meV in the second, and that gain is counted. One that runs out of steps may have up to 50 meV left. The size correction (after Kumagai and Oba) uses a static permittivity of 13.5 to 15.1 by axis.", "The remaining notes are on the crystal's structure and ground state.", "The gap in r²SCAN+rVV10 is typically 20 to 30% too narrow, by our tests.", "With spin–orbit coupling a gap in r²SCAN+rVV10 is usually too narrow, so it needn't be nearer the real one than the gap without."], "caution": "Some of these results are doubtful; see the notes after them.", "values": {"host_band_gap_eV": 1.7, "stable_charges": null, "transition_levels": [{"charges": "+4/+3", "above_valence_band_eV": 0.18, "below_conduction_band_eV": 1.52}, {"charges": "+3/-2", "above_valence_band_eV": null, "below_conduction_band_eV": null}]}, "structure": {"cell": {"a": 4.494, "b": 17.094, "c": 7.605}, "sites": [["Sr", "4a", 0, 0.2106, 0], ["Ca", "4a", 0, 0.0344, 0.3557], ["Mg", "4a", 0, 0.4036, 0.1879], ["Sb", "4a", 0, 0.4348, 0.5639], ["As", "4a", 0, 0.1676, 0.5975]], "relaxed_in": "r²SCAN+rVV10", "starting_structure": "a calculated one from the Open Quantum Materials Database"}, "ground_state": {"method": "r²SCAN+rVV10", "program": "our DFT code", "energy_above_hull_meV_per_atom": 0, "magnetic_order": "none"}, "notes_on_the_results": {"notes": ["VASP then ran DD-RSH-CAM on seven of the defect's structures and on the perfect cell, with the atoms held. Those are the states that were stable in r²SCAN or might become so, and the hybrid hasn't tested any other charge. The valence-band top is the perfect cell's highest level, moved by r²SCAN's step from its k-point to the true top, and the gap of 1.7 eV is DD-RSH-CAM's by our DFT code. These values leave out spin–orbit coupling, which narrows the ground state's gap by 0.14 eV. DD-RSH-CAM's share of exact exchange falls from 100% at short range to 12% at long range, which is the inverse of the crystal's electronic permittivity, and is half way between at 0.4 Å. Our DFT code then ran each of VASP's DD-RSH-CAM supercells again, with its own PAW files, starting from VASP's spins, and sought no other spin. The hybrid's energies and forces, the potentials for its size corrections and the perfect cell's levels are all our DFT code's. VASP's runs give only the shapes and heights of the defect's orbitals, which decide whether a state counts, and the atoms' shares of the spin.", "The study in r²SCAN has these doubts. The closed shell at a charge of +2 came out unstable beside a stable open one, from whose structure it wasn't started. So a lower form or spin of it may have been missed, and its energy and levels aren't settled. The hybrid ran only on its structures, so a level beside a charge of +2 isn't settled here either.", "A hybrid can put a charge's structures and spins in another order than r²SCAN+rVV10 does, and tends to favour bonds between anions. So any other one that r²SCAN+rVV10 had relaxed was to be repeated too, if by r²SCAN+rVV10's differences of energy it would come within 0.2 eV of being stable in DD-RSH-CAM, or within 0.8 eV where it has more such bonds than r²SCAN+rVV10's choice. That added one run, at a charge of +2. For the charge of +2, a state with one fewer such bond lies 0.05 eV below the first one that DD-RSH-CAM ran, and takes its place. r²SCAN+rVV10 had put it about as low as its own choice.", "As the Fermi level rises through the gap, the defect's charge seems to go from +4 to +3, then −2. (+4/+3) lies 0.18 eV above the valence-band top and 1.52 eV below the conduction-band bottom. (+3/−2) isn't settled, and came out 0.25 eV above the valence-band top and 1.45 eV below the conduction-band bottom. It takes more than one electron at once (negative U), and there the charge +2 lies 0.04 eV higher, +1 lies 0.47 eV higher, 0 lies 0.23 eV higher by a hydrogen-like estimate and −1 lies 0.04 eV higher by a hydrogen-like estimate.", "Counting from the valence-band top, the study from r²SCAN+rVV10's energies, in HSE06's gap of 1.6 eV, has (+4/+3) at 0.00 eV; (+3/−1) at 0.10 eV; (−1/−2) shallow, about 0.21 eV from the valence-band top by a hydrogen-like model. That puts (+4/+3) 1.56 eV and (+3/−1) 1.46 eV below HSE06's conduction-band bottom. Not all of that study's levels are settled.", "At a charge of −2, its 2 nearest As (at first 2.65 Å away) move about 0.1 Å outwards, and its 2 nearest Sb (at first 2.91 Å away) move about 0.1 Å outwards. At a charge of +3, with one unpaired electron and 78% of the atoms' spin on two Sb and two As, one Sb atom nearby moves 2.9 Å, into the empty site, and then has 2 As at 2.75 to 2.80 Å and 1 Sb at 3.00 Å. At a charge of +4, one Sb atom nearby moves 2.7 Å, into the empty site, and then has 2 As at 2.67 Å and 1 Sb at 2.95 Å.", "In DD-RSH-CAM some of the charge is in a band at a charge of −1, so that state is left out.", "At a charge of 0 or above, the vacancy's holes can bond the anions around it in many ways. So further starting structures brought those anions together, or moved one towards the empty site. The most promising new structures, if any, were also relaxed in r²SCAN+rVV10, and count where it finds them clearly lower. A still lower one isn't ruled out. That near the valence-band top, and at so high a charge, (+4/+3) and (+3/−2) may not lie in the gap at all, given the error of the correction for the cell's size.", "These further numbers aren't settled. A state at a charge of −1 isn't counted, since some of the charge is in a band. If it is counted, then by DD-RSH-CAM's own states, at +4, +3, +2, +1, 0, −1 and −2, (+4/−1) lies 0.17 eV above the valence-band top, and (−1/−2) lies 0.54 eV above the valence-band top. The energy of so spread a hole depends on the cell. At its one k-point, the perfect crystal's highest filled level lies 0.11 eV below the valence-band top, and the hole gains up to 0.20 eV by exchange with itself.", "At a charge of +3 and +4 it has in effect become Sb on Mg's site beside a vacancy of Sb. No barrier to that change was calculated, so a plain vacancy may persist, with other levels. Only the nearest neighbours are listed, so longer bonds may be left out."]}, "run_times": {"this_property": ["Our DFT code, r²SCAN DFPT permittivity and Born charges with their ground state (10 atoms, 80 k-points, further k-points of its own for the field's response): 65 s on 16 vCPUs (AMD EPYC).", "Our DFT code, RPA@r²SCAN dielectric matrix at one q-point with its ground state (10 atoms, 3 k-points, 1,218 empty bands, 150 eV screening cutoff): 81 s on 16 vCPUs (AMD EPYC).", "Our DFT code, DD-RSH-CAM single point (10 atoms, 48 k-points): 73 s on 16 vCPUs (Intel Xeon).", "Our DFT code, DD-RSH-CAM's screened stand-in single point with band energies (10 atoms, 48 k-points, bands at 1 k-point): 99 s on 16 vCPUs (Intel Xeon).", "Our DFT code, r²SCAN single point, 2 runs (10 atoms): 16 s (45 k-points) and 40 s (160 k-points) on 4 vCPUs (Intel Xeon).", "Our DFT code, r²SCAN single point with band energies, 2 runs (10 atoms, 45 k-points): 20 s (bands at 8 k-points) and 54 s (bands at 62 k-points) on 4 vCPUs (Intel Xeon).", "Our DFT code, HSE06 single point with band energies (10 atoms, 48 k-points, bands at 1 k-point): 2.4 min on 16 vCPUs (Intel Xeon).", "Our DFT code, r²SCAN single point with band energies (10 atoms, 80 k-points, bands at 4 k-points): 21 s on 4 vCPUs (Intel Xeon).", "Our DFT code, r²SCAN DFPT Γ-point phonons, permittivity and Born charges with their ground state (10 atoms, 80 k-points, further k-points of its own for the field's response): 56 s on 16 vCPUs (AMD EPYC).", "pydefect, finite-size charge corrections, 36 runs: 1 to 4 s each on 4 vCPUs, summing to 93 s.", "Our DFT code, DD-RSH-CAM single point of a supercell, 9 runs (1 k-point): from 1.7 min (49 atoms) to 11 min (49 atoms, spin-polarised) on 4 vCPUs (Intel Xeon), summing to 39 min.", "Its runs, timed or not, include those on the perfect crystal, and the semilocal search for the defect's structures."]}}